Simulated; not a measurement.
{"formula": "Rb2Cu(H2P2O7)2·2H2O", "space_group": "P-1", "property": "refractive index and optical absorption", "method": {"name": "r²SCAN by independent particles, moved to HSE06's gap, without excitons, local fields, phonons or spin–orbit coupling", "program": "dft", "known_error": "We have no test on magnets, and in our tests on 54 other crystals with direct gaps over 1.2 eV, it missed the refractive index measured below the gap by 3% on average."}, "notes": ["The onsets share the error of HSE06's gap. In our tests on nine magnetic oxides of copper, HSE06's gap was always wider than the measured one, by 1.4 eV on average.", "Coordinates of k are in the reciprocal axes of the conventional cell.", "The remaining notes are on the crystal's structure and ground state.", "r²SCAN can choose the wrong magnetic order, or give one to a crystal that really has none."], "caution": "Some of these results are doubtful; see the notes after them.", "values": {"refractive_index_at_long_wavelengths": 1.48, "electronic_permittivity": 2.18, "refractive_index_at_589_nm": 1.48, "refractive_index_at_589_nm_by_polarisation": {"at 41° from b": 1.47, "at 32° from a": 1.47, "at 34° from c": 1.51}, "birefringence_at_long_wavelengths": 0.041, "birefringence_at_589_nm": 0.043, "abbe_number": 96, "onset_of_direct_absorption_at_1_per_μm_eV": 6.29, "onset_above_band_gap_eV": 1.72, "onset_of_direct_absorption_at_10_per_μm_eV": 7.0, "direct_absorption_at_589_nm_per_μm": 0, "efficiency_of_an_ideal_solar_cell_0.5_μm_thick_by_direct_absorption_percent": 0.0}, "structure": {"cell": {"a": 6.887, "b": 7.458, "c": 7.827, "alpha": 83.72, "beta": 71.87, "gamma": 84.32}, "sites": [["Rb", "2i", 0.3906, 0.7738, 0.2205], ["Cu", "1a", 0, 0, 0], ["H", "2i", 0.1154, 0.3164, 0.7636], ["H", "2i", 0.132, 0.1864, 0.6157], ["H", "2i", 0.2477, 0.4557, 0.0287], ["H", "2i", 0.4457, 0.2298, 0.3952], ["P", "2i", 0.1734, 0.2302, 0.2334], ["P", "2i", 0.2472, 0.6885, 0.7577], ["O", "2i", 0.0552, 0.2133, 0.7385], ["O", "2i", 0.0659, 0.7284, 0.6657], ["O", "2i", 0.1969, 0.1136, 0.0815], ["O", "2i", 0.2312, 0.8286, 0.887], ["O", "2i", 0.2391, 0.4956, 0.8388], ["O", "2i", 0.2648, 0.4162, 0.1536], ["O", "2i", 0.264, 0.1497, 0.3781], ["O", "2i", 0.435, 0.7122, 0.5854]], "relaxed_in": "r²SCAN", "starting_structure": "a calculated one from the Materials Project"}, "ground_state": {"method": "r²SCAN", "program": "dft", "energy_above_hull_meV_per_atom": 5, "magnetic_order": "ferromagnetic", "kind_of_order_is_decided_in_this_method": false}, "notes_on_the_results": {"notes": ["Every transition is moved up by 3.11 eV, which makes the least direct gap 4.59 eV, as in HSE06. That is also its band gap, to within 0.02 eV.", "The transition across r²SCAN's least direct gap, at the zone-boundary point k = (0.5, 0, 0), is forbidden or nearly so: its Kane energy 2|p|²/m is under 0.01 eV. No transition at that point up to 3.0 eV higher has a mean Kane energy of 1 eV.", "Direct absorption that is under 1 per μm, but can still matter in a thick piece, begins at the least direct gap of 4.59 eV.", "Some polarisation reaches 1 per μm at 4.59 eV, and each has done so by 7.32 eV. But they don't all reach it at once until 9.04 eV.", "Up to 12 eV, the mean ε₂, smoothed, has a peak of 0.71 at 7.1 eV.", "The shift exceeds the gap that it corrects, so the strength of the absorption near the edge is uncertain. Where that absorption is strong, the index is uncertain too, even at long wavelengths. In a magnet one shift for all transitions is crude, and those within an ion's own shell, which colour many such crystals, are missing.", "The remaining notes are on the crystal's structure and ground state.", "The magnetic order is undecided, since the lowest states are too close to rank with confidence.", "Without a U, the gap in r²SCAN of a compound with moments on an open d shell can be several times too narrow."]}, "run_times": {"this_property": ["HSE06 single point with band energies (31 atoms, 3×3×3 k-mesh, bands at 8 k-points, spin-polarised): 81 s on 16 vCPUs (AMD EPYC).", "r²SCAN single point with independent-particle optics, 2 runs (31 atoms, 140 k-points, spin-polarised): 87 s (1 k-point for the optics, 39 empty bands) and 14 min (85 empty bands) on 16 vCPUs (AMD EPYC).", "Together these used 4.5 vCPU-hours."]}}